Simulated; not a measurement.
{"formula": "C10H26O6P2Sn", "space_group": "P-1", "property": "electronic permittivity and Born charges", "method": {"name": "HSE06 perturbation theory, with the ions held, on the structure from r²SCAN+rVV10", "program": "dft", "known_error": "In our tests of HSE06 on 19 crystals without moments, the electronic permittivity was typically 2% from the measured one, and at worst 35% too low, but no tested crystal was molecular or hydrogen-bonded."}, "notes": ["The indices and the reflectance, at normal incidence, hold well below the gap and above the vibrations, and the polarisability is by Clausius and Mossotti's relation. A single permittivity is a mean over directions, and the single index and the reflectance follow from the mean electronic permittivity. The principal indices are listed lowest first, and the birefringence is their spread.", "Tensors have x along a and y in the plane of a and b, and a Born tensor is that of the atom at its site's listed position, with a row for each direction of the field. An element's sites are numbered in the structure's order.", "The structure's stability wasn't tested in HSE06.", "The values leave out spin–orbit coupling.", "The remaining notes are on the crystal's structure and ground state.", "The gap in r²SCAN+rVV10 is typically 20 to 30% too narrow, by our tests."], "values": {"electronic_permittivity": 2.44, "refractive_index": 1.56, "principal_refractive_indices": [1.533, 1.572, 1.579], "birefringence": 0.046, "reflectance_below_the_gap": 0.048, "electronic_polarisability_Å3_per_formula_unit": 31.3, "electronic_permittivity_tensor": [[2.43, 0.06, 0.01], [0.06, 2.41, -0.02], [0.01, -0.02, 2.48]], "born_charges_e": [{"site": "Sn", "mean": 3.51, "tensor": [[4.28, -0.33, 0.64], [-0.03, 3.85, 0.69], [0.03, 0.57, 2.39]]}, {"site": "H1", "mean": -0.06, "tensor": [[0.08, -0.03, -0.03], [-0.06, -0.23, 0.09], [-0.01, -0.07, -0.02]]}, {"site": "H2", "mean": -0.04, "tensor": [[0.07, -0.02, -0.02], [0.01, -0.17, -0.11], [0, -0.08, -0.02]]}, {"site": "H3", "mean": -0.03, "tensor": [[-0.22, 0.06, 0.02], [0.04, 0.09, -0.01], [-0.05, 0, 0.05]]}, {"site": "H4", "mean": -0.03, "tensor": [[-0.2, 0.06, -0.02], [0.03, 0.09, 0.02], [-0.03, 0.01, 0.02]]}, {"site": "H5", "mean": -0.02, "tensor": [[0.07, -0.02, 0.01], [0.03, -0.15, -0.08], [0.02, -0.08, 0]]}, {"site": "H6", "mean": -0.01, "tensor": [[0.03, -0.07, 0], [-0.1, -0.01, 0.1], [0.01, 0.12, -0.05]]}, {"site": "H7", "mean": -0.02, "tensor": [[0.08, 0.03, -0.02], [0.07, -0.14, -0.05], [0.01, -0.13, 0.01]]}, {"site": "H8", "mean": -0.24, "tensor": [[-0.27, 0.05, -0.02], [0.06, -0.28, -0.05], [-0.03, 0.01, -0.18]]}, {"site": "H9", "mean": 0.03, "tensor": [[-0.06, 0.04, 0.02], [-0.05, 0.04, 0], [-0.05, -0.02, 0.1]]}, {"site": "H10", "mean": -0.02, "tensor": [[-0.1, -0.06, 0.14], [0, 0.09, -0.01], [0, 0.03, -0.03]]}, {"site": "H11", "mean": -0.06, "tensor": [[-0.25, 0.06, -0.01], [0.01, 0.06, 0.02], [0, 0.03, 0.01]]}, {"site": "H12", "mean": 0.01, "tensor": [[0.08, -0.05, -0.03], [-0.03, 0.07, -0.1], [0.01, -0.08, -0.11]]}, {"site": "H13", "mean": 0.02, "tensor": [[0.04, -0.06, -0.01], [0, -0.03, 0.08], [-0.07, 0, 0.06]]}, {"site": "C1", "mean": 0.08, "tensor": [[0.16, -0.01, -0.05], [-0.07, 0.03, -0.02], [0.18, 0.21, 0.04]]}, {"site": "C2", "mean": 0.03, "tensor": [[0.11, -0.04, 0.01], [-0.02, 0.03, 0.02], [0.03, 0.09, -0.04]]}, {"site": "C3", "mean": -0.26, "tensor": [[-0.37, 0.07, -0.12], [0.01, -0.23, -0.09], [-0.05, -0.07, -0.17]]}, {"site": "C4", "mean": 0.13, "tensor": [[0.18, -0.03, 0.01], [-0.01, 0.17, 0.08], [-0.11, -0.06, 0.03]]}, {"site": "C5", "mean": 0.57, "tensor": [[0.77, 0.38, 0.1], [0.43, 0.62, 0.1], [0.26, 0.22, 0.32]]}, {"site": "P", "mean": 2.89, "tensor": [[3.44, 0.56, -0.11], [0.28, 2.67, 0.72], [0.1, 0.44, 2.55]]}, {"site": "O1", "mean": -1.7, "tensor": [[-2.25, -1.01, -0.18], [-0.9, -1.78, -0.17], [-0.29, -0.28, -1.07]]}, {"site": "O2", "mean": -1.69, "tensor": [[-2.16, 0.71, 0.54], [0.75, -1.73, -0.31], [0.49, -0.21, -1.18]]}, {"site": "O3", "mean": -1.34, "tensor": [[-1.37, -0.47, -0.56], [-0.49, -1.14, -0.56], [-0.44, -0.37, -1.5]]}]}, "structure": {"cell": {"a": 5.099, "b": 7.532, "c": 11.158, "alpha": 85.82, "beta": 81.85, "gamma": 72.85}, "sites": [["Sn", "1a", 0, 0, 0], ["H", "2i", 0.0643, 0.287, 0.8661], ["H", "2i", 0.0689, 0.3851, 0.6545], ["H", "2i", 0.1474, 0.7504, 0.4943], ["H", "2i", 0.1542, 0.8665, 0.2731], ["H", "2i", 0.1652, 0.9663, 0.6951], ["H", "2i", 0.1333, 0.3265, 0.4344], ["H", "2i", 0.1768, 0.088, 0.4644], ["H", "2i", 0.1887, 0.4576, 0.0462], ["H", "2i", 0.2399, 0.619, 0.7741], ["H", "2i", 0.3722, 0.1031, 0.8416], ["H", "2i", 0.3841, 0.2146, 0.6171], ["H", "2i", 0.5101, 0.5071, 0.6608], ["H", "2i", 0.4891, 0.5809, 0.1865], ["C", "2i", 0.0696, 0.1106, 0.7215], ["C", "2i", 0.0764, 0.226, 0.5005], ["C", "2i", 0.1475, 0.1402, 0.8435], ["C", "2i", 0.1588, 0.242, 0.6242], ["C", "2i", 0.4594, 0.5446, 0.7555], ["P", "2i", 0.3473, 0.2892, 0.094], ["O", "2i", 0.1869, 0.1488, 0.1113], ["O", "2i", 0.3778, 0.7588, 0.9855], ["O", "2i", 0.377, 0.3349, 0.2269]], "relaxed_in": "r²SCAN+rVV10", "starting_structure": "a measured one from the Crystallography Open Database"}, "ground_state": {"method": "r²SCAN+rVV10", "program": "dft", "energy_above_hull_meV_per_atom": 101, "magnetic_order": "none"}, "run_times": {"this_property": ["HSE06 single point (45 atoms, 8 k-points): 30 s on 16 vCPUs (Intel Xeon).", "HSE06 DFPT permittivity and Born charges with their ground state (45 atoms, 8 k-points, further k-points of its own for the field's response): 2.1 min on 16 vCPUs (Intel Xeon).", "Together these used 42 vCPU-minutes."]}}